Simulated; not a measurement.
{"formula": "BiCu3S3", "space_group": "P2_12_12_1", "property": "the optical frequencies, with the atoms that move in each", "method": {"name": "lattice dynamics at Γ, starting from the crystal as relaxed in BEEF-vdW", "program": "VASP 6.6.1", "run_in": "BEEF-vdW", "as_run": ["VASP calculated the vibrations at Γ from displacements in BEEF-vdW, for the relaxed crystal."], "in_general": "The harmonic frequencies at the zone centre of the primitive cell are calculated in the ground state's own method and magnetic order, for a metal or an insulator. They leave out the longitudinal shift, anharmonicity and the rest of the zone, so they can't show that a crystal is stable. Against 15 or more crystals' measurements, r²SCAN's and HSE06's highest frequency was typically 2 or 3% off, more if soft. Our DFT code gives the force constants, or VASP the forces on displaced atoms, from which our own scripts take them. The scripts impose the crystal's symmetry and the acoustic sum rule, and find the modes."}, "notes": ["VASP calculated the vibrations at Γ from displacements in BEEF-vdW, for the relaxed crystal."], "caution": "Some of these results are doubtful; see the notes after them.", "structure": {"cell": {"a": 6.852, "b": 7.962, "c": 10.537}, "sites": [["Bi", "4a", 0.1286, 0.2014, 0.2641], ["Cu", "4a", 0.0283, 0.5617, 0.5406], ["Cu", "4a", 0.0813, 0.1725, 0.5987], ["Cu", "4a", 0.14, 0.3571, 0.9097], ["S", "4a", 0.0818, 0.8099, 0.4272], ["S", "4a", 0.0927, 0.827, 0.0563], ["S", "4a", 0.1116, 0.5542, 0.7522]], "relaxed_in": "BEEF-vdW", "starting_structure": "a measured one from the Crystallography Open Database"}, "values": {"lowest_optical_vibration_at_Γ_in_cm⁻¹": 17, "highest_vibration_at_Γ_without_the_longitudinal_shift_in_cm⁻¹": 317}, "notes_on_the_results": {"notes": ["Optical vibrations at Γ in cm⁻¹, each with the element that has the largest share of its kinetic energy: 17 (53% Cu), 20 (69% Cu), 28 (59% Cu), 34 (71% Cu), 36 (81% Cu), 38 (74% Cu), 39 (60% Bi), 44 (74% Bi), 45 (58% Bi), 45 (65% Bi), 47 (70% Bi), 51 (50% Cu), 52 (54% Bi), 52 (52% Cu), 55 (61% Cu), 55 (63% Cu), 56 (68% Cu), 57 (74% Cu), 62 (49% Cu), 65 (55% Cu), 65 (80% Cu), 65 (86% Cu), 66 (46% Cu), 66 (65% Cu), 66 (91% Cu), 71 (80% Cu), 71 (65% Cu), 78 (65% Cu), 81 (76% Cu), 85 (81% Cu), 94 (90% Cu), 97 (90% Cu), 100 (93% Cu), 101 (85% Cu), 102 (81% Cu), 108 (86% Cu), 111 (91% Cu), 114 (73% Cu), 115 (65% Cu), 116 (83% Cu), 125 (88% Cu), 129 (79% Cu), 136 (82% Cu), 137 (82% Cu), 139 (84% Cu), 192 (73% S), 198 (78% S), 209 (77% S), 213 (76% S), 216 (76% S), 220 (82% S), 223 (75% S), 225 (75% S), 228 (74% S), 229 (82% S), 230 (82% S), 234 (83% S), 236 (79% S), 238 (83% S), 243 (78% S), 249 (89% S), 255 (87% S), 256 (89% S), 257 (89% S), 262 (89% S), 265 (88% S), 268 (83% S), 272 (94% S), 275 (90% S), 275 (89% S), 279 (87% S), 281 (89% S), 283 (87% S), 284 (93% S), 291 (94% S), 300 (93% S), 308 (84% S), 309 (91% S), 311 (87% S), 315 (86% S), 317 (86% S). In a polar crystal these are the transverse frequencies.", "The lowest frequency is too near zero to tell whether the crystal would distort, since for such a vibration a real one under 20 cm⁻¹ can't be told from an imaginary one.", "Each element's frequency in cm⁻¹, if one of its atoms moved in every primitive cell, all in step, with the other atoms held, as a root mean square over sites and directions: Bi 93, Cu 119 and S 241. The root mean square of all the frequencies at Γ, with the three acoustic ones as zero, is 180 cm⁻¹."], "on_the_method": {"caveats": ["The lowest frequency is too near zero to tell whether the crystal would distort, since for such a vibration a real one under 20 cm⁻¹ can't be told from an imaginary one."]}}, "run_times": {"this_calculation": ["VASP, BEEF-vdW forces in one displaced cell for Γ phonons, 42 runs (28 atoms, 54 k-points): 8.7 to 21 min each on 16 vCPUs, summing to 12 h."]}}